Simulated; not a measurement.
{"material": "amorphous Ge₅S₄₈Te₄₇", "nominal_atomic_percent": {"Ge": 5.0, "S": 48.0, "Te": 47.0}, "how_its_cells_were_made": "A learned potential (a NEP) cooled 6 melts of about 100 atoms (starting temperature 1200 K) at 0.7 K/ps, under 0.3 GPa, and another, PET-MAD, annealed them. VASP, in r²SCAN+rVV10 without spin, then relaxed each glass's atoms and volume at 0 K. The melts were cooled under a load, which was chosen to bring six trial glasses near their measured densities. So fast a quench leaves more disorder than a real glass has, and the composition may really crystallise or unmix.", "cell": "Number 5 of 6. One cell's values scatter about the glass's.", "atoms_in_the_cell": {"Ge": 5, "S": 48, "Te": 47}, "structure": {"method": "A learned potential's quench, last relaxed in r²SCAN+rVV10 by our DFT code.", "cubic_cell_side_angstrom": 14.555, "positions_angstrom": {"Ge": [[0.95, 10.02, 10.84], [9.49, 9.21, 7.17], [6.96, 7.53, 13.0], [6.67, 6.54, 9.89], [4.7, 0.84, 12.17]], "S": [[4.91, 13.11, 6.23], [8.1, 1.81, 0.17], [7.25, 5.08, 8.27], [5.76, 9.35, 12.41], [1.39, 12.89, 5.99], [8.28, 8.13, 10.19], [9.8, 3.9, 12.43], [12.97, 12.43, 13.94], [6.4, 2.8, 0.64], [11.2, 14.44, 1.31], [10.43, 10.79, 5.96], [13.49, 9.4, 11.41], [4.83, 6.57, 7.18], [0.71, 8.48, 5.94], [6.1, 14.09, 13.25], [1.33, 12.09, 11.64], [1.89, 6.47, 0.21], [2.25, 8.51, 11.82], [11.82, 7.18, 13.82], [9.7, 7.18, 6.21], [10.99, 9.25, 8.93], [2.3, 0.59, 2.61], [4.43, 9.54, 5.86], [10.28, 1.06, 2.68], [6.88, 7.4, 0.58], [3.19, 3.45, 8.22], [11.05, 14.36, 11.37], [5.73, 2.57, 11.18], [12.01, 9.5, 2.14], [2.62, 8.37, 3.23], [6.11, 5.77, 11.89], [7.38, 9.64, 7.63], [11.19, 6.19, 2.67], [3.91, 14.18, 10.42], [12.72, 9.71, 7.93], [14.12, 13.09, 2.96], [4.8, 7.44, 9.02], [3.56, 9.22, 1.65], [13.39, 2.68, 2.18], [0.64, 0.75, 8.7], [9.51, 6.77, 1.78], [7.09, 10.7, 13.18], [3.25, 1.33, 13.81], [9.01, 7.64, 12.06], [10.31, 0.27, 5.86], [0.4, 3.36, 13.42], [7.92, 9.46, 3.78], [1.64, 10.25, 8.75]], "Te": [[7.3, 1.37, 9.77], [12.63, 5.44, 0.77], [5.05, 13.9, 2.3], [9.27, 4.09, 9.14], [1.57, 7.91, 8.1], [6.07, 2.54, 3.05], [13.72, 12.51, 6.73], [1.59, 11.92, 3.62], [11.5, 4.06, 6.05], [4.83, 11.5, 4.42], [0.77, 4.62, 9.94], [2.69, 3.7, 14.16], [0.68, 2.16, 11.22], [7.64, 12.95, 1.7], [9.92, 3.47, 0.25], [12.91, 7.98, 5.93], [11.79, 2.95, 11.36], [2.74, 1.21, 7.6], [0.15, 14.12, 14.01], [6.36, 8.09, 5.76], [8.74, 12.95, 8.19], [12.05, 1.43, 4.38], [12.8, 5.51, 10.79], [7.08, 14.24, 6.02], [7.96, 11.97, 10.61], [13.7, 5.28, 4.61], [13.32, 2.2, 7.49], [1.33, 4.58, 6.55], [12.19, 12.2, 11.66], [12.64, 11.75, 4.27], [6.28, 2.05, 7.11], [10.48, 8.88, 0.6], [7.23, 10.13, 1.15], [1.94, 10.87, 0.75], [3.74, 11.98, 11.35], [7.35, 4.81, 3.94], [12.77, 1.59, 0.18], [4.07, 12.57, 14.45], [8.6, 14.17, 12.18], [11.08, 0.47, 8.18], [0.7, 7.05, 2.19], [5.15, 6.49, 3.56], [11.1, 6.12, 8.11], [1.6, 1.71, 4.47], [8.8, 11.65, 4.21], [0.27, 7.88, 13.18], [3.12, 4.12, 4.45]]}}, "density": {"method": "The volume that VASP's r²SCAN+rVV10 gave after the learned potential's quench.", "known_error": "It was about 4% under the measured density in 32 chalcogenide glasses and films.", "g_per_cm3": 4.25}, "thermal_conductivity": {"method": "Calculated by the harmonic theory of Allen and Feldman, in r²SCAN+rVV10 without spin, by our plane-wave PAW DFT code. That relaxed the cell's atoms again at its volume, to 0.003 eV/Å, and found its force constants by perturbation theory, at 300 eV and Γ. They were interpolated to 4×4×4 wavevectors. The long-ranged forces of the Born charges are left out in this cell, where the filled and empty levels at that k-point, which may be a defect's, lie within 0.5 eV, and the levels there are smeared by 0.05 eV. A mode's diffusivity sums its couplings to the others by the heat flux, and we gave that sum's delta function a Gaussian's standard deviation of 0.39 meV, which is four spacings of the lower half of the modes. The modes have Bose–Einstein statistics, and the structure is frozen at every temperature. Anharmonicity, the long free paths of sound waves, any electrons' heat and a film's interfaces are left out.", "known_error": "It usually reads low, and it failed its check on changes. For about 35 chalcogenide glasses and films at room temperature, it gave a median of about 0.75 of the measured value, and 0.6 to 1.15 for eight in ten. Most bulk selenides read about 0.7, as did Ge₂Sb₂Te₅, the best-measured film, while one laboratory's films and two Te-rich glasses mostly read high. It followed the changes among bulk Ge–Ga–Se glasses, but among like tellurides it did worse than assuming none. Other temperatures are unchecked, and many such glasses soften or crystallise below 600 K.", "at_300_k_w_per_m_k": 0.159, "along_x_y_and_z_at_300_k_w_per_m_k": [0.153, 0.146, 0.178], "by_temperature_w_per_m_k": {"100 K": 0.145, "150 K": 0.153, "200 K": 0.156, "250 K": 0.158, "300 K": 0.159, "400 K": 0.16, "500 K": 0.16, "600 K": 0.161}}, "run_times": ["r²SCAN+rVV10 relaxation, perturbation theory and Allen–Feldman sums in our DFT code (100 atoms): 732 s on 16 vCPUs (AMD EPYC)."]}